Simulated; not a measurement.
{"formula": "Y2Co(SO4)2(TeO3)2", "space_group": "P-1", "property": "band gap and magnetic moments under pressure", "method": {"name": "r²SCAN+U (U = 2.3 eV on Co), from cells of slightly less and more volume with the shape and atoms relaxed, at 0 K", "program": "dft", "known_error": "In our tests of r²SCAN on nine mostly stiff crystals without moments, the gap's dE/d ln V was on average 1.0 eV from the measured one and its dE/dP 7 meV per GPa, though a soft crystal's error per GPa can be many times that, and those tests say nothing of a magnet's slopes."}, "notes": ["The slopes leave out spin–orbit coupling, which can change them.", "The remaining notes are on the crystal's structure and ground state.", "In our tests on oxides, the gap in r²SCAN with a U missed measured ones by 0.5 eV on average, and was about as often too wide as too narrow.", "r²SCAN+U can choose the wrong magnetic order, or give one to a crystal that really has none."], "caution": "The crystal's structure or ground state is in some doubt; see the notes after the results.", "structure": {"cell": {"a": 5.264, "b": 7.811, "c": 8.091, "alpha": 64.54, "beta": 72.82, "gamma": 85.86}, "sites": [["Y", "2i", 0.0813, 0.2517, 0.5181], ["Co", "1a", 0, 0, 0], ["Te", "2i", 0.5156, 0.2731, 0.8386], ["S", "2i", 0.2332, 0.7548, 0.7488], ["O", "2i", 0.0929, 0.5943, 0.7552], ["O", "2i", 0.1301, 0.7748, 0.929], ["O", "2i", 0.1796, 0.9254, 0.5859], ["O", "2i", 0.2498, 0.5612, 0.3963], ["O", "2i", 0.2526, 0.9228, 0.169], ["O", "2i", 0.276, 0.1942, 0.7491], ["O", "2i", 0.4789, 0.2711, 0.2865]], "relaxed_in": "r²SCAN+U (U = 2.3 eV on Co)", "starting_structure": "a calculated one from the Materials Cloud three-dimensional crystals database, as copied in the data set Massive Atomic Diversity"}, "values": {"gap_slope_with_pressure_meV_per_GPa": null, "gap_slope_with_log_volume_eV": null, "least_direct_gap_slope_with_log_volume_eV": null, "log_moment_slope_with_log_volume": null, "hydrostatic_bulk_modulus_GPa": null}, "ground_state": {"method": "r²SCAN+U", "program": "dft", "energy_above_hull_meV_per_atom": 0, "band_gap_eV": 3.66, "band_gap_with_spin_orbit_eV": 3.65, "magnetic_order": "ferromagnetic", "kind_of_order_is_decided_in_this_method": false}, "notes_on_the_results": {"notes": ["Under pressure the structure rearranges, with atoms moving by up to 0.14 Å, so the numbers that follow may be far off, and don't count as results. With 2% less and more volume (steps of 0.02 in ln V), and the shape and atoms relaxed, in the same magnetic order, the pressure changes by +0.99 and −0.79 GPa, which is a bulk modulus of 44.6 GPa. Each 1% of volume changes a by 0.38%, b by 0.19% and c by 0.30%, and the angles too. The r²SCAN+U gap changes by −31 meV when squeezed and by +33 meV when stretched, so dE/d ln V is 1.61 eV and dE/dP is −36.1 meV per GPa. The least direct gap changes by −41 meV when squeezed and by +35 meV when stretched, so its dE/d ln V is 1.88 eV and its dE/dP is −42.2 meV per GPa. The integral of the spin density's size, which is 0.15 μB per atom, changes by +0.02% when squeezed and by −0.02% when stretched, so d ln m/d ln V is −0.01. The net moment doesn't change.", "The remaining notes are on the crystal's structure and ground state.", "The magnetic order is undecided, since the lowest states are too close to rank with confidence."]}, "run_times": {"this_property": ["r²SCAN+U relaxation in a fixed cell, 11 runs (21 atoms, 140 k-points, spin-polarised): from 73 s (4 steps) to 2.7 min (7 steps) on 16 vCPUs (AMD EPYC), summing to 20 min.", "r²SCAN+U single point with band energies, 3 runs (21 atoms, 140 k-points, spin-polarised): from 28 s to 42 s (both of those: bands at 67 k-points) on 16 vCPUs (AMD EPYC), summing to 1.8 min.", "Together these used 5.9 vCPU-hours."]}}